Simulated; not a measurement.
{"formula": "LaIrIn2", "space_group": "Cmcm", "property": "surface energy and work function", "of": {"face": "(0 1 0)", "termination": "La, with 2 In at 0.87 Å beneath it as cut"}, "method": {"name": "r²SCAN on a slab", "program": "dft", "known_error": "In our r²SCAN tests, work functions were 0.2 eV too low on average and up to 0.7 (37 faces of 16 crystals), and five elements' mean surface energies within 21% of measurement; compounds' are untested."}, "notes": ["The surface stress is rough: in our test on one face of a metal, it went from 0.8 to 1.9 N/m with the mesh and the thickness.", "The cut breaks 22.0 La–In (3.53 Å), 5.5 In–In (3.19 Å) and 5.5 La–Ir (2.86 Å) bonds per nm², for the two new faces together.", "The slab is bare and stoichiometric. A learned potential (PET-OMat) chose its cut and starting positions, from which r²SCAN relaxed it. A reconstruction may have been missed, and no other thickness was tried.", "The values leave out spin–orbit coupling."], "structure": {"cell": {"a": 4.465, "b": 10.285, "c": 8.14}, "sites": [["La", "4c", 0, 0.0648, 0.25], ["Ir", "4c", 0, 0.7865, 0.25], ["In", "8f", 0, 0.3504, 0.051]], "relaxed_in": "r²SCAN", "starting_structure": "a calculated one from the Materials Project", "slab": {"atoms": 24, "thickness_A": 15.4, "surface_cell": {"a": 4.47, "b": 8.14, "gamma": 90.0}}}, "values": {"surface_energy_J_per_m2": 0.9, "work_function_eV": 3.12, "tensile_surface_stress_averaged_over_directions_N_per_m": 1.6, "outer_atoms_move_out_from_slab_middle_A": {"La": -0.21}}, "ground_state": {"method": "r²SCAN", "program": "dft", "energy_above_hull_meV_per_atom": 0, "magnetic_order": "none"}, "run_times": {"this_property": ["The learned potential PET-OMat, first guess at the structure, which DFT may not use (8 atoms): 8 s on 4 vCPUs (Intel Xeon).", "The learned potential PET-OMat, screening and relaxations of candidate slabs, 3 runs (at most 112 atoms): from 26 s (1 face) to 3.2 min (14 faces) on 16 vCPUs, summing to 4.1 min.", "r²SCAN relaxation in a fixed cell, 3 runs (cell with vacuum): from 31 s (16 atoms, 81 k-points, 4 steps) to 80 s (40 atoms, 20 k-points, 6 steps) on 16 vCPUs, summing to 2.8 min.", "r²SCAN single point, 2 runs: 40 s (8 atoms, 1,183 k-points) and 76 s (24 atoms, 91 k-points, cell with vacuum) on 4 vCPUs.", "r²SCAN single point, 4 runs: from 16 s (8 atoms, 1,260 k-points) to 73 s (40 atoms, 42 k-points, cell with vacuum) on 16 vCPUs (AMD EPYC), summing to 2.3 min.", "Together these used 2.6 vCPU-hours.", "These runs were for 3 cuts of its faces together."]}}